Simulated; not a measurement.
{"material": "amorphous SiO₂/largely crystalline HfO₂ with an oxide layer of 75% Mg and 25% Ba", "family": "dipole layers between amorphous silica and largely crystalline hafnia", "design": {"dopant": "Mg", "codopant": "Ba", "share": 25}, "added_cations_1e14_per_cm2": {"Ba": 1.81, "Mg": 5.44}, "method": "Learned potentials made this structure. NEP89 quenched the two films, and PET-MAD relaxed them, and then, with every mass set to 25 u, melted the middle of the stack at 5000 K, held it at 3200 K for 4.5 ps, cooled it to 1400 K in 9 ps and then to 100 K, and relaxed it. r²SCAN at 500 eV (PAW, Γ point, dipole correction) then relaxed it for up to 12 steps, towards 0.12 eV/Å. Atoms tagged 0 stayed where the potentials put them, and those tagged 2 moved as one body. The undoped stacks' and crystalline oxides' values were calculated beforehand in the DFT code, with the same PAW files. A threshold shift is the vacuum step of a blank, which is the same stack with a layer of HfO₂, less this stack's.", "check_against_measurements": "This method missed its check: for six elements, differences between mean shifts were 0.32 V off, where 0.25 was allowed and predicting no change gives 0.44. That supports a large change's direction, and not its size. The other quantities are unchecked. No measured shift was compared for Ba.", "limits": "There is no silicon channel, gate metal or fixed charge, and the layer was put at the interface by hand. The potentials have no explicit long-range electrostatics. PET-MAD's energies favour large dipoles more than r²SCAN's do, so it probably exaggerates differences between layers. The slab's free faces can set its gap. The melt's height is fixed by an assumed volume for each oxide, which the added thickness mostly repeats.", "note": "This is one small glass. Its step scatters from glass to glass by 0.6 to 1.2 V, depending on the layer, so only the mean of many is a prediction. A state's shares are as the DFT code divides it among the atoms, and another division would give other shares.", "zero_of_the_shifts": "The blank only adds HfO₂ to HfO₂, which should shift nothing, yet its vacuum step lies 0.26 ± 0.05 V from that of the stack with no layer, for an unknown cause. So the zero of these shifts is unsure by about that much, and those from the blank were mostly more negative than the measured ones.", "threshold_shift_of_all_cells_V": {"mean": -0.705, "standard_error": 0.079, "cells": 128, "mean_from_the_stack_with_no_layer": -0.441}, "r2SCAN": {"vacuum_step_hafnia_less_silica_eV": -0.009, "slab_gap_eV": 3.946, "highest_filled_state_shares": {"O": 0.94, "Si": 0.0, "Hf": 0.04, "Mg": 0.01, "Ba": 0.0}, "lowest_empty_state_shares": {"O": 0.7, "Si": 0.25, "Hf": 0.02, "Mg": 0.02, "Ba": 0.02}, "threshold_shift_V": -1.36, "largest_force_left_eV_per_angstrom": 0.114, "dopants": {"Ba": {"effective_coordination_number": 6.26, "oxygen_bond_angstrom": 2.797, "share_of_its_oxygens_on_Si": 0.64, "share_of_its_oxygens_on_Hf": 0.79}, "Mg": {"effective_coordination_number": 4.32, "oxygen_bond_angstrom": 2.036, "share_of_its_oxygens_on_Si": 0.35, "share_of_its_oxygens_on_Hf": 0.8}}, "Si_O_Si_bridges": 40, "oxygens_on_one_Si": 18, "O_O_bonds": 0}, "structure_from_the_learned_potentials": {"cell_angstrom": [10.5, 10.5, 29.0], "elements": "O O Si O O O O Si Si O O Si O O O Si O O Si Si Si O O Si O O O Si O O Si Si O O O O O Si Si O O O Si Si O O Si O O Si O O O O O O O O O Si O Si Si O O O O Si Si O O Si Hf O O O Hf Hf O O O Hf O Hf O Hf Hf O O Hf Hf O O O O Hf O O O O Hf Hf O Hf Hf O O O O O O O O O Hf Hf Hf Hf O O O O O Hf O O Hf O O O O Hf O O O Hf Hf O O O Hf O O O Mg Mg Ba O O Mg Mg O O O O Mg O O Ba Mg", "tags": "1000101110101100011011011111001100111011010100010001010111100101000010001122121211112122222221222112121221121122111212221221111111121222112212211111111111111111", "positions_angstrom": [[8.888, 1.666, 11.5], [0.514, 7.755, 8.295], [7.578, 5.099, 6.334], [5.448, 2.96, 7.688], [9.565, 9.67, 11.108], [6.96, 9.418, 6.116], [10.465, 8.679, 19.455], [7.484, 2.899, 14.748], [3.399, 0.106, 9.742], [1.35, 4.02, 5.749], [9.086, 2.988, 14.59], [0.034, 3.964, 6.734], [0.767, 1.262, 10.494], [3.885, 1.79, 15.569], [3.249, 5.728, 5.98], [6.077, 6.374, 8.587], [7.47, 6.648, 5.76], [9.72, 6.178, 9.972], [9.786, 0.679, 10.505], [3.808, 7.034, 6.744], [6.166, 4.664, 10.774], [2.764, 0.143, 17.314], [5.039, 7.69, 5.915], [7.439, 1.237, 12.188], [0.105, 4.151, 11.231], [8.035, 7.669, 12.516], [6.37, 1.061, 10.97], [8.171, 9.038, 11.775], [6.71, 7.757, 8.02], [0.316, 5.029, 7.925], [6.245, 10.31, 9.921], [1.914, 1.706, 11.541], [4.504, 6.445, 8.118], [2.979, 3.756, 7.821], [6.95, 2.248, 13.298], [4.733, 9.694, 9.922], [7.775, 4.302, 10.459], [4.164, 3.02, 8.645], [9.156, 5.041, 11.03], [1.03, 2.201, 16.365], [4.05, 3.232, 5.497], [1.807, 5.757, 9.896], [5.555, 2.891, 6.082], [9.442, 7.338, 19.64], [9.461, 0.794, 8.928], [3.743, 1.508, 9.053], [9.966, 0.881, 7.398], [7.134, 9.107, 10.505], [0.534, 10.145, 7.086], [2.902, 4.169, 6.229], [2.411, 9.718, 8.825], [6.042, 6.217, 10.158], [6.595, 4.036, 5.569], [5.942, 5.057, 12.308], [0.008, 2.388, 7.122], [5.244, 0.6, 17.616], [7.69, 10.246, 12.836], [2.86, 7.477, 14.373], [2.284, 5.522, 12.428], [0.559, 6.25, 8.936], [9.084, 4.483, 6.168], [4.145, 0.407, 16.421], [1.488, 8.949, 7.739], [4.967, 3.823, 9.949], [8.576, 0.774, 6.588], [6.12, 1.372, 5.906], [6.996, 5.216, 7.869], [7.029, 0.372, 6.842], [1.707, 4.688, 11.182], [2.605, 8.134, 6.853], [6.599, 0.377, 8.467], [6.583, 7.89, 6.396], [6.837, 1.868, 18.052], [2.693, 8.982, 19.82], [6.466, 5.546, 23.495], [1.547, 0.298, 21.689], [4.517, 3.704, 19.361], [2.658, 9.045, 21.971], [8.172, 5.86, 19.883], [9.324, 3.797, 21.491], [5.357, 5.857, 19.327], [2.162, 5.614, 14.626], [6.767, 4.348, 14.877], [1.837, 2.036, 18.139], [4.024, 2.048, 23.459], [1.528, 9.1, 18.063], [0.072, 0.295, 23.076], [4.077, 0.299, 21.495], [9.273, 2.048, 23.45], [2.661, 2.048, 21.98], [7.908, 5.546, 21.967], [9.271, 5.551, 23.446], [6.468, 9.041, 23.496], [3.031, 7.612, 17.534], [1.215, 2.046, 23.503], [5.323, 0.293, 23.08], [4.075, 3.795, 21.496], [8.604, 7.448, 18.075], [2.429, 3.208, 11.053], [6.794, 3.794, 21.688], [6.695, 7.304, 18.89], [5.321, 7.293, 23.074], [1.157, 3.913, 14.28], [5.322, 3.794, 23.081], [7.91, 2.045, 21.973], [9.133, 4.524, 17.282], [8.872, 5.18, 12.606], [1.544, 3.796, 21.69], [1.011, 5.508, 16.353], [0.577, 0.45, 18.619], [9.322, 7.295, 21.484], [6.794, 0.295, 21.686], [3.207, 3.668, 17.788], [7.058, 1.905, 15.946], [9.356, 4.156, 19.209], [0.069, 3.796, 23.079], [4.406, 7.486, 15.748], [2.658, 5.548, 21.973], [1.214, 5.549, 23.497], [9.326, 0.3, 21.488], [8.612, 6.746, 15.168], [4.072, 7.294, 21.489], [6.467, 2.042, 23.5], [3.825, 7.301, 19.397], [8.469, 2.221, 19.478], [0.667, 3.486, 18.902], [9.298, 10.486, 19.354], [4.553, 9.571, 15.596], [8.115, 8.749, 19.949], [10.499, 6.115, 19.082], [3.059, 2.041, 19.83], [0.069, 7.296, 23.071], [5.876, 3.629, 17.787], [1.541, 7.296, 21.679], [4.024, 9.044, 23.446], [7.908, 9.045, 21.965], [7.335, 6.016, 13.763], [0.342, 8.271, 16.731], [6.792, 7.295, 21.678], [1.216, 9.043, 23.496], [9.776, 6.565, 16.718], [9.273, 9.047, 23.441], [4.022, 5.549, 23.451], [5.685, 2.014, 19.726], [2.063, 2.16, 14.763], [1.712, 5.128, 18.283], [4.283, 7.351, 12.106], [1.321, 1.692, 13.008], [2.844, 5.533, 19.838], [4.727, 3.696, 16.209], [4.606, 0.247, 19.59], [3.88, 5.329, 15.499], [8.05, 0.14, 17.889], [2.998, 0.501, 11.27], [5.779, 7.272, 14.241], [10.261, 3.216, 13.078], [5.994, 7.442, 17.04], [5.357, 8.678, 19.433], [7.403, 9.39, 15.67], [10.378, 3.662, 15.926]]}, "structure_after_r2SCAN": {"cell_angstrom": [10.5, 10.5, 29.0], "elements": "O O Si O O O O Si Si O O Si O O O Si O O Si Si Si O O Si O O O Si O O Si Si O O O O O Si Si O O O Si Si O O Si O O Si O O O O O O O O O Si O Si Si O O O O Si Si O O Si Hf O O O Hf Hf O O O Hf O Hf O Hf Hf O O Hf Hf O O O O Hf O O O O Hf Hf O Hf Hf O O O O O O O O O Hf Hf Hf Hf O O O O O Hf O O Hf O O O O Hf O O O Hf Hf O O O Hf O O O Mg Mg Ba O O Mg Mg O O O O Mg O O Ba Mg", "tags": "1000101110101100011011011111001100111011010100010001010111100101000010001122121211112122222221222112121221121122111212221221111111121222112212211111111111111111", "positions_angstrom": [[8.907, 1.638, 11.485], [0.514, 7.755, 8.295], [7.578, 5.099, 6.334], [5.448, 2.96, 7.688], [9.607, 9.645, 11.077], [6.96, 9.418, 6.116], [10.436, 8.71, 19.326], [7.476, 2.885, 14.689], [3.409, 0.103, 9.739], [1.35, 4.02, 5.749], [9.077, 2.942, 14.538], [0.034, 3.964, 6.734], [0.791, 1.245, 10.438], [3.877, 1.809, 15.452], [3.249, 5.728, 5.98], [6.077, 6.374, 8.587], [7.47, 6.648, 5.76], [9.718, 6.176, 9.957], [9.811, 0.661, 10.495], [3.808, 7.034, 6.744], [6.17, 4.646, 10.751], [2.731, 0.163, 17.167], [5.039, 7.69, 5.915], [7.453, 1.199, 12.162], [0.11, 4.134, 11.155], [8.084, 7.602, 12.401], [6.373, 1.033, 10.956], [8.209, 8.997, 11.714], [6.71, 7.757, 8.02], [0.316, 5.029, 7.925], [6.255, 10.291, 9.91], [1.916, 1.702, 11.503], [4.504, 6.445, 8.118], [2.979, 3.756, 7.821], [6.944, 2.217, 13.248], [4.739, 9.683, 9.903], [7.774, 4.29, 10.413], [4.164, 3.02, 8.645], [9.154, 5.021, 10.999], [1.0, 2.203, 16.252], [4.05, 3.232, 5.497], [1.819, 5.758, 9.864], [5.555, 2.891, 6.082], [9.403, 7.38, 19.522], [9.461, 0.794, 8.928], [3.743, 1.508, 9.053], [9.966, 0.881, 7.398], [7.173, 9.096, 10.445], [0.534, 10.145, 7.086], [2.902, 4.169, 6.229], [2.411, 9.718, 8.825], [6.051, 6.206, 10.15], [6.595, 4.036, 5.569], [5.928, 5.02, 12.277], [0.008, 2.388, 7.122], [5.209, 0.618, 17.509], [7.711, 10.196, 12.778], [2.836, 7.496, 14.268], [2.281, 5.52, 12.366], [0.559, 6.25, 8.936], [9.084, 4.483, 6.168], [4.127, 0.427, 16.304], [1.488, 8.949, 7.739], [4.962, 3.821, 9.928], [8.576, 0.774, 6.588], [6.12, 1.372, 5.906], [6.996, 5.216, 7.869], [7.029, 0.372, 6.842], [1.704, 4.673, 11.137], [2.605, 8.134, 6.853], [6.599, 0.377, 8.467], [6.583, 7.89, 6.396], [6.794, 1.893, 17.969], [2.659, 9.008, 19.684], [6.433, 5.583, 23.371], [1.514, 0.335, 21.565], [4.478, 3.747, 19.24], [2.625, 9.082, 21.847], [8.14, 5.9, 19.754], [9.291, 3.833, 21.366], [5.326, 5.883, 19.189], [2.141, 5.638, 14.548], [6.777, 4.341, 14.804], [1.801, 2.061, 18.027], [3.991, 2.085, 23.335], [1.5, 9.139, 17.936], [0.039, 0.331, 22.952], [4.044, 0.335, 21.371], [9.24, 2.084, 23.326], [2.628, 2.084, 21.856], [7.875, 5.582, 21.843], [9.238, 5.587, 23.322], [6.434, 9.078, 23.371], [3.025, 7.645, 17.397], [1.182, 2.083, 23.379], [5.29, 0.329, 22.956], [4.042, 3.832, 21.372], [8.578, 7.485, 17.945], [2.437, 3.199, 11.008], [6.76, 3.83, 21.564], [6.668, 7.329, 18.765], [5.288, 7.33, 22.949], [1.136, 3.933, 14.181], [5.289, 3.831, 22.957], [7.877, 2.082, 21.848], [9.089, 4.547, 17.175], [8.879, 5.104, 12.579], [1.511, 3.833, 21.565], [0.986, 5.518, 16.263], [0.54, 0.476, 18.483], [9.289, 7.331, 21.36], [6.761, 0.331, 21.561], [3.174, 3.692, 17.659], [7.017, 1.897, 15.868], [9.319, 4.182, 19.1], [0.036, 3.832, 22.954], [4.383, 7.526, 15.652], [2.625, 5.584, 21.849], [1.181, 5.585, 23.373], [9.293, 0.336, 21.364], [8.593, 6.755, 15.073], [4.039, 7.33, 21.365], [6.434, 2.079, 23.375], [3.793, 7.33, 19.278], [8.426, 2.255, 19.376], [0.619, 3.51, 18.769], [9.275, 10.515, 19.245], [4.545, 9.597, 15.47], [8.087, 8.774, 19.821], [10.463, 6.148, 18.97], [3.018, 2.069, 19.7], [0.036, 7.332, 22.946], [5.848, 3.654, 17.679], [1.508, 7.333, 21.554], [3.991, 9.08, 23.321], [7.875, 9.081, 21.841], [7.312, 6.017, 13.708], [0.327, 8.289, 16.606], [6.759, 7.332, 21.554], [1.183, 9.079, 23.371], [9.76, 6.588, 16.621], [9.24, 9.083, 23.316], [3.989, 5.585, 23.326], [5.641, 2.047, 19.624], [2.051, 2.179, 14.676], [1.676, 5.141, 18.18], [4.229, 7.345, 12.043], [1.28, 1.689, 12.946], [2.82, 5.555, 19.707], [4.692, 3.706, 16.107], [4.57, 0.269, 19.476], [3.865, 5.353, 15.392], [8.021, 0.17, 17.791], [3.007, 0.499, 11.261], [5.762, 7.28, 14.121], [10.224, 3.213, 13.018], [5.988, 7.475, 16.904], [5.331, 8.699, 19.295], [7.423, 9.423, 15.607], [10.36, 3.677, 15.85]]}, "run_times": ["melt and quench of 2 cells with the learned potential PET-MAD, 64 runs (160 atoms): 1,922 to 4,741 s each on 4 vCPUs (AMD EPYC, Intel Xeon).", "r²SCAN relaxation, 128 runs (160 atoms): 96 to 1,049 s each on 16 vCPUs (AMD EPYC, Intel Xeon).", "HSE06 single point, 4 runs (160 atoms): 416 to 700 s each on 16 vCPUs (AMD EPYC, Intel Xeon)."]}